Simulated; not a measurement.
{"formula": "Au14GaSb", "space_group": "Amm2", "property": "Bader charges", "method": {"name": "r²SCAN, with Bader's analysis of the density", "program": "our DFT code", "known_error": "In our tests on over 100 crystals, our DFT code's and VASP's mean charges of an element differed by 0.01 e in the median, and by about 0.3 e at most, in perchlorates, where our DFT code's match a calculation with all the electrons."}, "notes": ["Sites are numbered by element in the order of the structure's list, and are given only where an element's atoms differ by 0.05 e or more.", "A Bader charge is not an oxidation state: in a salt it's usually smaller, and in an alloy it also counts how the atoms share the space.", "Our own script averages the atoms' charges, and gives any maximum of the density on a bond between two like atoms of a non-metal or metalloid to those atoms.", "Electrons between the atoms, as in an electride, count as an atom's unless the density has a maximum there.", "The values leave out spin–orbit coupling."], "caution": "The crystal's structure or ground state is in some doubt; see the notes after the results.", "structure": {"cell": {"a": 9.114, "b": 7.17, "c": 8.921}, "sites": [["Au", "2a", 0, 0, 0], ["Au", "2a", 0, 0, 0.4664], ["Au", "4c", 0.2325, 0, 0.2289], ["Au", "4c", 0.2687, 0, 0.7313], ["Au", "4d", 0, 0.2186, 0.7331], ["Au", "4e", 0.5, 0.2067, 0.1464], ["Au", "8f", 0.2379, 0.2494, 0.9779], ["Ga", "2b", 0.5, 0, 0.8947], ["Sb", "2b", 0.5, 0, 0.4309]], "relaxed_in": "r²SCAN", "starting_structure": "a calculated one from the Alexandria database"}, "values": {"mean_charges_e": {"Au": -0.1, "Ga": 0.72, "Sb": 0.62}, "charges_of_unlike_sites_e": {"Au1": -0.01, "Au2": -0.01, "Au3": -0.05, "Au4": -0.15, "Au5": 0.0, "Au6": -0.27, "Au7": -0.09}, "mean_basin_volumes_Å3": {"Au": 18.5, "Ga": 13.5, "Sb": 19.4}}, "ground_state": {"method": "r²SCAN", "program": "our DFT code", "energy_above_hull_meV_per_atom": 63, "magnetic_order": "none"}, "notes_on_the_results": {"notes": ["The remaining notes are on the crystal's structure and ground state.", "The crystal's relaxation moved far from the starting structure."]}, "run_times": {"this_property": ["Our DFT code, r²SCAN single point with Bader charges (16 atoms, 810 k-points): 1.8 min on 16 vCPUs (Intel Xeon)."]}}